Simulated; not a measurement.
{"formula": "Sr2RhIrSi2", "space_group": "P-4m2", "property": "one free layer's structure and bands, and the energy to peel it off the crystal", "method": {"name": "r²SCAN+rVV10", "program": "dft", "known_error": "In our tests its exfoliation energies lay within the wide scatter of measurements for three crystals and 35% under the one measurement for a fourth, and of gapless layers only graphene has been compared, whose work function it put 0.3 eV too low."}, "notes": ["The layer's values leave out spin–orbit coupling.", "The layer was relaxed with about 14 Å of vacuum between its images, keeping its symmetry, and wasn't tested for distortions or unstable vibrations. Its cell is converged to about 0.3% by its stress, with any steps made between relaxations in fixed cells.", "The space group and the ground state are the bulk crystal's, as are the sizes of the errors in the later notes, though their warnings about the method hold for the layer too."], "caution": "Some of these results are doubtful; see the notes after them.", "values": {"exfoliation_energy_meV_per_Å2": 54.4, "exfoliation_energy_meV_per_atom": 151, "layer_band_gap_eV": 0.0, "layer_states_at_fermi_level_per_eV_per_atom": 0.8, "layer_work_function_eV": 2.72, "layer_magnetic_order": "none", "layer_thickness_between_outermost_nuclei_Å": 5.25, "layer_strain_when_freed_percent": 0.0, "layer_spacing_in_the_crystal_Å": 8.74, "shortest_contact_between_layers_Å": 4.43}, "structure": {"free_layer": {"layer_group_in_its_standard_setting": "p-4m2", "cell": {"a": 4.077, "b": 4.077, "gamma": 90.0}, "columns": ["element", "x", "y", "height_Å"], "atoms": [["Sr", 0.5, 0.0, -2.627], ["Sr", 0.0, 0.5, 2.627], ["Rh", 0.0, 0.0, 0.0], ["Ir", 0.5, 0.5, 0.0], ["Si", 0.0, 0.5, -1.24], ["Si", 0.5, 0.0, 1.24]], "relaxed_in": "r²SCAN+rVV10"}, "bulk_crystal": {"cell": {"a": 4.077, "c": 8.737}, "sites": [["Sr", "2g", 0, 0.5, 0.3072], ["Rh", "1a", 0, 0, 0], ["Ir", "1b", 0.5, 0.5, 0], ["Si", "2g", 0, 0.5, 0.8597]], "relaxed_in": "r²SCAN+rVV10", "starting_structure": "a calculated one from the Open Quantum Materials Database"}}, "ground_state": {"method": "r²SCAN+rVV10", "program": "dft", "energy_above_hull_meV_per_atom": 0, "magnetic_order": "none"}, "notes_on_the_results": {"notes": ["Those differ slightly, which adds to the error of any difference between the runs, and can by itself fail a check.", "The shortest contact between the crystal's layers is Sr–Sr, which may be partly a chemical bond, unlike those in the van der Waals crystals of our tests."]}, "run_times": {"this_property": ["r²SCAN+rVV10 single point, 2 runs (6 atoms, 1,568 k-points): 11 to 27 s each on 16 vCPUs (AMD EPYC).", "r²SCAN+rVV10 single point (6 atoms, 196 k-points, cell with vacuum): 23 s on 4 vCPUs (AMD EPYC).", "r²SCAN+rVV10 single point, 3 runs (6 atoms, 196 k-points, cell with vacuum): from 25 s to 2.0 min (spin-polarised) on 4 vCPUs (AMD EPYC), summing to 4.2 min.", "r²SCAN+rVV10 relaxation in a fixed cell, 2 runs (6 atoms, 196 k-points, cell with vacuum, 5 steps): 12 s each on 16 vCPUs (AMD EPYC).", "r²SCAN+rVV10 single point with band energies (6 atoms, 196 k-points, bands at 96 k-points, cell with vacuum): 11 s on 16 vCPUs (AMD EPYC).", "Together these used 38 vCPU-minutes."]}}